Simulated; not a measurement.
{"formula": "Ti3V3Pd2", "space_group": "Pmm2", "property": "a calculation that gave no result", "of": {"calculation": "magnetocrystalline anisotropy", "settings": {"functional": "r2SCAN", "self-consistent": false}}, "method": {"name": "magnetocrystalline anisotropy, for the crystal as relaxed in r²SCAN", "program": "dft"}, "notes": ["The remaining notes are on the crystal's structure and ground state.", "r²SCAN can give a metal moments that are too large, or that the real one lacks, and can choose the wrong order."], "structure": {"cell": {"a": 4.9, "b": 4.929, "c": 4.93}, "sites": [["Ti", "1a", 0, 0, 0], ["Ti", "2h", 0.5, 0.2522, 0.2616], ["V", "1a", 0, 0, 0.5086], ["V", "2f", 0.2483, 0.5, 0.7545], ["Pd", "1b", 0, 0.5, 0.2551], ["Pd", "1c", 0.5, 0, 0.7605]], "relaxed_in": "r²SCAN", "starting_structure": "a calculated one from the Open Quantum Materials Database"}, "ground_state": {"method": "r²SCAN", "program": "dft", "energy_above_hull_meV_per_atom": 65, "magnetic_order": "antiferromagnetic"}, "notes_on_the_results": {"notes": ["The anisotropy is not settled, since the spins' response to spin–orbit coupling comes out unstable. An unstable response may be the method's fault, or the calculated collinear order may be no minimum."]}, "run_times": {"this_calculation": ["r²SCAN single point with force-theorem magnetic anisotropy, stopped by an error, 3 runs (16 atoms, 216 k-points, spin-polarised): 3.5 to 6.7 min each on 16 vCPUs (Intel Xeon), summing to 16 min."]}}